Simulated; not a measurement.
{"material": "monolayer arsenene on Ru(10-11)", "family": "contacts to monolayer semiconductors", "design": {"channel": "arsenene", "contact": "Ru", "face": "(10-11)"}, "system": "monolayer arsenene on Ru(10-11)", "channel": "arsenene", "contact": "Ru", "contact_structure": "hcp", "contact_face": "(10-11)", "method": "One unstrained sheet on a slab of the contact, relaxed in r²SCAN+rVV10 by our DFT code, with 0.1 eV of Gaussian smearing, from a structure that the learned potential PET-MAD had chosen and relaxed. The free sheet's HSE06 band edges, with spin–orbit shifts from r²SCAN in VASP, are placed by the electrostatic potential at the sheet's innermost atoms. The values are the cells' weighted mean.", "check_against_measurements": {"summary": "Against published spectra of 18 monolayers on clean conductors (such as those of Bruix et al.), hole barriers were 0.20 eV off (root mean square, and 0.64 at worst), and the change from one channel to another 0.13 eV off, while three monolayer transistors' electron barriers (Xing et al. and Liu et al.) were 0.16 to 0.63 eV under the calculated ones. The change from one contact to another is much less sure: in those spectra it was 0.23 eV off, no better than predicting no change (0.20), and in devices, mostly of thicker flakes that were calculated as one sheet, it was 0.34 eV off against 0.42, a gain that rests on one laboratory's series, with only 5 of 14 large calculated changes measured at half their size or more. One more measured contact gave no result, as its relaxation didn't settle. A later comparison, with one spectrum each of MoSSe, WSSe, PtTe₂, phosphorene, arsenene and PbI₂ (such as that of Sakano et al.), was worse: their hole barriers were 0.38 eV off (0.73 for phosphorene), and a change of channel 0.41 eV, against 0.73 for predicting none. Beyond those, only the dichalcogenides of Mo and W, PtSe₂, InSe and GaSe were compared. The other properties, the metallic compounds and most of the other contacts weren't.", "properties": {"electron barrier": {"bar": "missed, with an error of 0.23 eV in a change of contact in spectra, against 0.20 for predicting no change, though it met the bar in devices and, over all the spectra, for a change of channel", "least_change_taken_as_resolved": "0.45 eV"}, "hole barrier": {"bar": "missed, with an error of 0.23 eV in a change of contact in spectra, against 0.20 for predicting no change, though it met the bar in devices and, over all the spectra, for a change of channel", "least_change_taken_as_resolved": "0.45 eV"}}, "failed": {"a barrier's change between two contacts, against spectra": "an error in a change of 0.23 eV, against a bar of 0.40 and 0.20 for predicting no change, though it beat that against devices"}}, "limits": "This is an ideal, clean and static contact to an undoped sheet, unlike a metal that is evaporated straight onto one. The free sheet's edges are moved rigidly, which leaves out the contact's screening of the gap and the mixing of their states. Barriers read from transistors can be far lower. Only pure Fe, Co and Ni have spin, and no charge density wave is looked for, though a contact's free top layer can relax into one. The sheet can shift one thin slab's work function by up to about 0.3 eV.", "caution": "Some of these results are doubtful; see the notes after them.", "definitions": "The electron barrier is the sheet's conduction edge less the Fermi level, and the hole barrier the Fermi level less its valence edge. The spacing is between the two facing planes of atoms. The work of separation parts the two without letting either relax.", "free_sheet": {"structure": "buckled honeycomb", "lattice_A": [3.559, 3.559], "ionisation_energy_eV": 5.683, "electron_affinity_eV": 3.578}, "values": {"electron_barrier_eV": 0.973, "hole_barrier_eV": 1.132, "work_function_of_slab_underside_eV": 5.047, "vacuum_level_change_on_adding_sheet_eV": -0.578, "rigid_work_of_separation_J_per_m2": 3.38, "spacing_between_outer_planes_A": 1.893}, "cells": [{"contact_thickness": "10 planes", "contact_strains": [0.0357, -0.0282], "area_A2": 131.66, "weight": 0.5, "values": {"electron_barrier_eV": 0.964, "hole_barrier_eV": 1.141, "work_function_of_slab_underside_eV": 5.056, "vacuum_level_change_on_adding_sheet_eV": -0.604, "rigid_work_of_separation_J_per_m2": 3.37, "spacing_between_outer_planes_A": 1.893}, "largest_force_eV_per_A": 0.03, "structure_from_learned_potential": {"cell_A": [[-10.678, 0.0, 0.0], [3.559, -12.33, 0.0], [0.0, 0.0, 26.273]], "symbols": ["As", "As", "As", "As", "As", "As", "As", "As", "As", "As", "As", "As", "As", "As", "As", "As", "As", "As", "As", "As", "As", "As", "As", "As", "Ru", "Ru", "Ru", "Ru", "Ru", "Ru", "Ru", "Ru", "Ru", "Ru", "Ru", "Ru", "Ru", "Ru", "Ru", "Ru", "Ru", "Ru", "Ru", "Ru", "Ru", "Ru", "Ru", "Ru", "Ru", "Ru", "Ru", "Ru", "Ru", "Ru", "Ru", "Ru", "Ru", "Ru", "Ru", "Ru", "Ru", "Ru", "Ru", "Ru", "Ru", "Ru", "Ru", "Ru", "Ru", "Ru", "Ru", "Ru", "Ru", "Ru", "Ru", "Ru", "Ru", "Ru", "Ru", "Ru", "Ru", "Ru", "Ru", "Ru", "Ru", "Ru", "Ru", "Ru", "Ru", "Ru", "Ru", "Ru", "Ru", "Ru", "Ru", "Ru", "Ru", "Ru", "Ru", "Ru", "Ru", "Ru", "Ru", "Ru", "Ru", "Ru", "Ru", "Ru", "Ru", "Ru", "Ru", "Ru", "Ru", "Ru", "Ru", "Ru", "Ru", "Ru", "Ru", "Ru", "Ru", "Ru", "Ru", "Ru"], "positions_A": [[-10.905, -13.911, 16.684], [-10.3, -13.215, 18.942], [-13.05, -11.004, 17.49], [-11.292, -9.911, 19.023], [-14.677, -7.992, 17.757], [-12.822, -7.022, 19.057], [-7.943, -14.003, 17.224], [-5.72, -12.996, 17.7], [-9.531, -11.083, 17.803], [-7.676, -10.106, 19.106], [-11.24, -8.035, 17.459], [-9.366, -6.549, 18.168], [-12.732, -5.15, 17.403], [-11.064, -3.765, 18.683], [-3.173, -14.213, 17.525], [-2.205, -12.774, 19.273], [-5.931, -10.599, 17.449], [-4.082, -10.051, 19.081], [-7.748, -8.152, 17.455], [-5.967, -7.066, 18.903], [-9.29, -4.059, 16.965], [-7.491, -3.83, 18.778], [-5.826, -5.081, 17.451], [-3.858, -3.849, 18.335], [1.788, -6.095, 15.629], [1.131, -11.024, 15.437], [0.081, 0.092, 15.476], [-0.7, -4.89, 15.423], [-1.374, -9.761, 15.468], [-3.225, -3.669, 15.616], [-3.868, -8.545, 15.434], [-5.739, -2.384, 15.412], [-6.368, -7.345, 15.447], [-8.135, -1.154, 15.577], [-7.814, -3.738, 15.02], [2.128, -8.72, 15.132], [-6.007, -9.898, 15.138], [0.359, -2.526, 15.168], [-0.357, -7.462, 15.084], [-2.055, -1.306, 15.1], [-2.866, -6.264, 15.127], [-4.617, -0.001, 15.111], [-5.4, -5.004, 15.115], [-3.53, -11.146, 15.144], [-7.199, -5.782, 13.459], [2.767, -10.714, 13.459], [-5.42, -11.947, 13.459], [0.987, -4.549, 13.459], [0.276, -9.481, 13.459], [-1.504, -3.316, 13.459], [-2.216, -8.248, 13.459], [-3.996, -2.083, 13.459], [-4.708, -7.015, 13.459], [-6.487, -0.85, 13.459], [-6.145, -3.457, 13.1], [-6.857, -8.39, 13.1], [-4.365, -9.622, 13.1], [-8.636, -2.224, 13.1], [1.33, -7.156, 13.1], [-0.45, -0.991, 13.1], [-1.162, -5.923, 13.1], [0.618, -12.088, 13.1], [-3.653, -4.69, 13.1], [-1.874, -10.856, 13.1], [-5.5, -5.398, 11.381], [-6.212, -10.331, 11.381], [-3.72, -11.564, 11.381], [-7.992, -4.166, 11.381], [1.975, -9.098, 11.381], [0.195, -2.932, 11.381], [-0.517, -7.865, 11.381], [-2.296, -1.7, 11.381], [-3.008, -6.632, 11.381], [-4.788, -0.466, 11.381], [-4.446, -3.074, 11.034], [-5.157, -8.006, 11.034], [-2.666, -9.239, 11.034], [-6.937, -1.841, 11.034], [-7.649, -6.773, 11.034], [-9.429, -0.608, 11.034], [0.538, -5.54, 11.034], [2.317, -11.705, 11.034], [-1.954, -4.307, 11.034], [-0.174, -10.472, 11.034], [-3.801, -5.015, 9.293], [-4.512, -9.947, 9.293], [-2.021, -11.18, 9.293], [-6.292, -3.782, 9.293], [-7.004, -8.714, 9.293], [-8.784, -2.549, 9.293], [1.183, -7.481, 9.293], [-0.597, -1.316, 9.293], [-1.309, -6.248, 9.293], [-3.089, -0.083, 9.293], [-2.746, -2.691, 8.974], [-3.458, -7.623, 8.974], [-0.966, -8.856, 8.974], [-5.238, -1.458, 8.974], [-5.95, -6.39, 8.974], [-7.729, -0.225, 8.974], [-8.441, -5.157, 8.974], [-6.662, -11.322, 8.974], [-0.254, -3.924, 8.974], [1.525, -10.089, 8.974], [-2.101, -4.632, 7.29], [-2.813, -9.564, 7.29], [-0.322, -10.797, 7.29], [-4.593, -3.399, 7.29], [-5.305, -8.331, 7.29], [-7.084, -2.166, 7.29], [-7.796, -7.098, 7.29], [-9.576, -0.933, 7.29], [0.39, -5.865, 7.29], [2.17, -12.03, 7.29], [-1.047, -2.308, 7.0], [-1.759, -7.24, 7.0], [0.733, -8.473, 7.0], [-3.538, -1.075, 7.0], [-4.25, -6.007, 7.0], [-2.471, -12.172, 7.0], [-6.742, -4.774, 7.0], [-4.962, -10.939, 7.0], [-9.234, -3.541, 7.0], [-7.454, -9.706, 7.0]]}, "structure_after_dft": {"cell_A": [[-10.678, 0.0, 0.0], [3.559, -12.33, 0.0], [0.0, 0.0, 26.273]], "symbols": ["As", "As", "As", "As", "As", "As", "As", "As", "As", "As", "As", "As", "As", "As", "As", "As", "As", "As", "As", "As", "As", "As", "As", "As", "Ru", "Ru", "Ru", "Ru", "Ru", "Ru", "Ru", "Ru", "Ru", "Ru", "Ru", "Ru", "Ru", "Ru", "Ru", "Ru", "Ru", "Ru", "Ru", "Ru", "Ru", "Ru", "Ru", "Ru", "Ru", "Ru", "Ru", "Ru", "Ru", "Ru", "Ru", "Ru", "Ru", "Ru", "Ru", "Ru", "Ru", "Ru", "Ru", "Ru", "Ru", "Ru", "Ru", "Ru", "Ru", "Ru", "Ru", "Ru", "Ru", "Ru", "Ru", "Ru", "Ru", "Ru", "Ru", "Ru", "Ru", "Ru", "Ru", "Ru", "Ru", "Ru", "Ru", "Ru", "Ru", "Ru", "Ru", "Ru", "Ru", "Ru", "Ru", "Ru", "Ru", "Ru", "Ru", "Ru", "Ru", "Ru", "Ru", "Ru", "Ru", "Ru", "Ru", "Ru", "Ru", "Ru", "Ru", "Ru", "Ru", "Ru", "Ru", "Ru", "Ru", "Ru", "Ru", "Ru", "Ru", "Ru", "Ru", "Ru"], "positions_A": [[-10.922, -13.966, 16.728], [-10.41, -13.42, 19.072], [-12.96, -11.204, 17.348], [-11.337, -10.221, 19.149], [-14.613, -8.274, 17.804], [-12.716, -7.338, 19.038], [-8.016, -13.685, 17.206], [-5.638, -13.128, 17.736], [-9.52, -11.253, 17.913], [-7.665, -10.157, 19.095], [-11.255, -8.478, 17.418], [-9.493, -6.793, 17.927], [-12.89, -5.744, 17.216], [-10.948, -3.71, 17.646], [-3.121, -14.348, 17.563], [-2.101, -12.939, 19.347], [-5.964, -10.761, 17.401], [-4.068, -10.361, 18.974], [-7.718, -8.288, 17.379], [-5.826, -7.201, 18.876], [-8.709, -4.274, 17.126], [-7.135, -3.995, 18.964], [-5.578, -5.204, 17.488], [-3.546, -4.05, 18.188], [1.791, -6.132, 15.574], [1.11, -11.019, 15.46], [0.066, 0.063, 15.452], [-0.713, -4.893, 15.527], [-1.427, -9.745, 15.467], [-3.193, -3.665, 15.517], [-3.908, -8.562, 15.396], [-5.693, -2.408, 15.427], [-6.369, -7.352, 15.439], [-8.11, -1.209, 15.639], [-7.836, -3.776, 15.0], [2.135, -8.72, 15.092], [-6.04, -9.939, 15.109], [0.37, -2.563, 15.119], [-0.368, -7.45, 15.066], [-2.102, -1.306, 15.066], [-2.882, -6.254, 15.024], [-4.645, 0.008, 15.146], [-5.375, -5.014, 15.09], [-3.574, -11.202, 15.115], [-7.199, -5.782, 13.452], [2.767, -10.714, 13.452], [-5.42, -11.947, 13.452], [0.987, -4.549, 13.452], [0.276, -9.481, 13.452], [-1.504, -3.316, 13.452], [-2.216, -8.248, 13.452], [-3.996, -2.083, 13.452], [-4.708, -7.015, 13.452], [-6.487, -0.85, 13.452], [-6.145, -3.457, 13.09], [-6.857, -8.39, 13.09], [-4.365, -9.622, 13.09], [-8.636, -2.224, 13.09], [1.33, -7.156, 13.09], [-0.45, -0.991, 13.09], [-1.162, -5.923, 13.09], [0.618, -12.088, 13.09], [-3.653, -4.69, 13.09], [-1.874, -10.856, 13.09], [-5.5, -5.398, 11.39], [-6.212, -10.331, 11.39], [-3.72, -11.564, 11.39], [-7.992, -4.166, 11.39], [1.975, -9.098, 11.39], [0.195, -2.932, 11.39], [-0.517, -7.865, 11.39], [-2.296, -1.7, 11.39], [-3.008, -6.632, 11.39], [-4.788, -0.466, 11.39], [-4.446, -3.074, 11.042], [-5.157, -8.006, 11.042], [-2.666, -9.239, 11.042], [-6.937, -1.841, 11.042], [-7.649, -6.773, 11.042], [-9.429, -0.608, 11.042], [0.538, -5.54, 11.042], [2.317, -11.705, 11.042], [-1.954, -4.307, 11.042], [-0.174, -10.472, 11.042], [-3.801, -5.015, 9.32], [-4.512, -9.947, 9.32], [-2.021, -11.18, 9.32], [-6.292, -3.782, 9.32], [-7.004, -8.714, 9.32], [-8.784, -2.549, 9.32], [1.183, -7.481, 9.32], [-0.597, -1.316, 9.32], [-1.309, -6.248, 9.32], [-3.089, -0.083, 9.32], [-2.746, -2.691, 8.987], [-3.458, -7.623, 8.987], [-0.966, -8.856, 8.987], [-5.238, -1.458, 8.987], [-5.95, -6.39, 8.987], [-7.729, -0.225, 8.987], [-8.441, -5.157, 8.987], [-6.662, -11.322, 8.987], [-0.254, -3.924, 8.987], [1.525, -10.089, 8.987], [-2.101, -4.632, 7.336], [-2.813, -9.564, 7.336], [-0.322, -10.797, 7.336], [-4.593, -3.399, 7.336], [-5.305, -8.331, 7.336], [-7.084, -2.166, 7.336], [-7.796, -7.098, 7.336], [-9.576, -0.933, 7.336], [0.39, -5.865, 7.336], [2.17, -12.03, 7.336], [-1.047, -2.308, 7.047], [-1.759, -7.24, 7.047], [0.733, -8.473, 7.047], [-3.538, -1.075, 7.047], [-4.25, -6.007, 7.047], [-2.471, -12.172, 7.047], [-6.742, -4.774, 7.047], [-4.962, -10.939, 7.047], [-9.234, -3.541, 7.047], [-7.454, -9.706, 7.047]]}}, {"contact_thickness": "12 planes", "contact_strains": [0.0357, -0.0282], "area_A2": 131.66, "weight": 0.5, "values": {"electron_barrier_eV": 0.983, "hole_barrier_eV": 1.122, "work_function_of_slab_underside_eV": 5.038, "vacuum_level_change_on_adding_sheet_eV": -0.552, "rigid_work_of_separation_J_per_m2": 3.389, "spacing_between_outer_planes_A": 1.893}, "largest_force_eV_per_A": 0.033, "structure_from_learned_potential": {"cell_A": [[-10.678, 0.0, 0.0], [3.559, -12.33, 0.0], [0.0, 0.0, 28.144]], "symbols": ["As", "As", "As", "As", "As", "As", "As", "As", "As", "As", "As", "As", "As", "As", "As", "As", "As", "As", "As", "As", "As", "As", "As", "As", "Ru", "Ru", "Ru", "Ru", "Ru", "Ru", "Ru", "Ru", "Ru", "Ru", "Ru", "Ru", "Ru", "Ru", "Ru", "Ru", "Ru", "Ru", "Ru", "Ru", "Ru", "Ru", "Ru", "Ru", "Ru", "Ru", "Ru", "Ru", "Ru", "Ru", "Ru", "Ru", "Ru", "Ru", "Ru", "Ru", "Ru", "Ru", "Ru", "Ru", "Ru", "Ru", "Ru", "Ru", "Ru", "Ru", "Ru", "Ru", "Ru", "Ru", "Ru", "Ru", "Ru", "Ru", "Ru", "Ru", "Ru", "Ru", "Ru", "Ru", "Ru", "Ru", "Ru", "Ru", "Ru", "Ru", "Ru", "Ru", "Ru", "Ru", "Ru", "Ru", "Ru", "Ru", "Ru", "Ru", "Ru", "Ru", "Ru", "Ru", "Ru", "Ru", "Ru", "Ru", "Ru", "Ru", "Ru", "Ru", "Ru", "Ru", "Ru", "Ru", "Ru", "Ru", "Ru", "Ru", "Ru", "Ru", "Ru", "Ru", "Ru", "Ru", "Ru", "Ru", "Ru", "Ru", "Ru", "Ru", "Ru", "Ru", "Ru", "Ru", "Ru", "Ru", "Ru", "Ru", "Ru", "Ru", "Ru", "Ru"], "positions_A": [[-11.044, -13.811, 19.094], [-9.489, -13.025, 21.081], [-12.943, -10.862, 19.585], [-11.134, -9.804, 21.113], [-14.56, -7.822, 19.797], [-12.732, -6.818, 21.074], [-7.98, -13.934, 19.293], [-5.72, -12.907, 19.76], [-9.354, -10.929, 19.859], [-7.552, -9.89, 21.144], [-11.094, -7.889, 19.552], [-9.246, -6.451, 20.303], [-12.656, -4.916, 19.487], [-11.032, -3.55, 20.828], [-3.297, -14.199, 19.526], [-2.162, -12.789, 21.101], [-5.774, -10.513, 19.53], [-3.947, -9.884, 21.137], [-7.538, -7.953, 19.53], [-5.728, -6.863, 21.067], [-9.434, -4.067, 18.976], [-7.39, -3.762, 20.935], [-5.75, -4.933, 19.545], [-3.852, -3.645, 20.461], [1.8, -6.089, 17.67], [1.137, -11.005, 17.48], [0.051, 0.078, 17.546], [-0.7, -4.885, 17.448], [-1.375, -9.797, 17.507], [-3.227, -3.639, 17.631], [-3.862, -8.537, 17.482], [-5.688, -2.378, 17.467], [-6.36, -7.344, 17.46], [-8.152, -1.138, 17.613], [-7.834, -3.729, 17.114], [2.13, -8.691, 17.197], [-6.016, -9.924, 17.19], [0.374, -2.529, 17.162], [-0.362, -7.473, 17.168], [-2.138, -1.304, 17.207], [-2.869, -6.214, 17.169], [-4.597, -0.031, 17.158], [-5.38, -4.99, 17.178], [-3.54, -11.149, 17.188], [-7.199, -5.782, 15.511], [2.767, -10.714, 15.511], [-5.42, -11.947, 15.511], [0.987, -4.549, 15.511], [0.276, -9.481, 15.511], [-1.504, -3.316, 15.511], [-2.216, -8.248, 15.511], [-3.996, -2.083, 15.511], [-4.708, -7.015, 15.511], [-6.487, -0.85, 15.511], [-6.145, -3.457, 15.157], [-6.857, -8.39, 15.157], [-4.365, -9.622, 15.157], [-8.636, -2.224, 15.157], [1.33, -7.156, 15.157], [-0.45, -0.991, 15.157], [-1.162, -5.923, 15.157], [0.618, -12.088, 15.157], [-3.653, -4.69, 15.157], [-1.874, -10.856, 15.157], [-5.5, -5.398, 13.434], [-6.212, -10.331, 13.434], [-3.72, -11.564, 13.434], [-7.992, -4.166, 13.434], [1.975, -9.098, 13.434], [0.195, -2.932, 13.434], [-0.517, -7.865, 13.434], [-2.296, -1.7, 13.434], [-3.008, -6.632, 13.434], [-4.788, -0.466, 13.434], [-4.446, -3.074, 13.085], [-5.157, -8.006, 13.085], [-2.666, -9.239, 13.085], [-6.937, -1.841, 13.085], [-7.649, -6.773, 13.085], [-9.429, -0.608, 13.085], [0.538, -5.54, 13.085], [2.317, -11.705, 13.085], [-1.954, -4.307, 13.085], [-0.174, -10.472, 13.085], [-3.801, -5.015, 11.386], [-4.512, -9.947, 11.386], [-2.021, -11.18, 11.386], [-6.292, -3.782, 11.386], [-7.004, -8.714, 11.386], [-8.784, -2.549, 11.386], [1.183, -7.481, 11.386], [-0.597, -1.316, 11.386], [-1.309, -6.248, 11.386], [-3.089, -0.083, 11.386], [-2.746, -2.691, 11.034], [-3.458, -7.623, 11.034], [-0.966, -8.856, 11.034], [-5.238, -1.458, 11.034], [-5.95, -6.39, 11.034], [-7.729, -0.225, 11.034], [-8.441, -5.157, 11.034], [-6.662, -11.322, 11.034], [-0.254, -3.924, 11.034], [1.525, -10.089, 11.034], [-2.101, -4.632, 9.291], [-2.813, -9.564, 9.291], [-0.322, -10.797, 9.291], [-4.593, -3.399, 9.291], [-5.305, -8.331, 9.291], [-7.084, -2.166, 9.291], [-7.796, -7.098, 9.291], [-9.576, -0.933, 9.291], [0.39, -5.865, 9.291], [2.17, -12.03, 9.291], [-1.047, -2.308, 8.975], [-1.759, -7.24, 8.975], [0.733, -8.473, 8.975], [-3.538, -1.075, 8.975], [-4.25, -6.007, 8.975], [-2.471, -12.172, 8.975], [-6.742, -4.774, 8.975], [-4.962, -10.939, 8.975], [-9.234, -3.541, 8.975], [-7.454, -9.706, 8.975], [-0.402, -4.249, 7.292], [-1.114, -9.181, 7.292], [1.378, -10.414, 7.292], [-2.894, -3.016, 7.292], [-3.605, -7.948, 7.292], [-5.385, -1.783, 7.292], [-6.097, -6.715, 7.292], [-7.877, -0.55, 7.292], [-8.589, -5.482, 7.292], [-6.809, -11.647, 7.292], [-10.026, -1.924, 7.0], [-0.059, -6.856, 7.0], [-8.246, -8.089, 7.0], [-1.839, -0.691, 7.0], [-2.551, -5.623, 7.0], [-0.771, -11.788, 7.0], [-5.042, -4.39, 7.0], [-3.263, -10.555, 7.0], [-7.534, -3.157, 7.0], [-5.754, -9.322, 7.0]]}, "structure_after_dft": {"cell_A": [[-10.678, 0.0, 0.0], [3.559, -12.33, 0.0], [0.0, 0.0, 28.144]], "symbols": ["As", "As", "As", "As", "As", "As", "As", "As", "As", "As", "As", "As", "As", "As", "As", "As", "As", "As", "As", "As", "As", "As", "As", "As", "Ru", "Ru", "Ru", "Ru", "Ru", "Ru", "Ru", "Ru", "Ru", "Ru", "Ru", "Ru", "Ru", "Ru", "Ru", "Ru", "Ru", "Ru", "Ru", "Ru", "Ru", "Ru", "Ru", "Ru", "Ru", "Ru", "Ru", "Ru", "Ru", "Ru", "Ru", "Ru", "Ru", "Ru", "Ru", "Ru", "Ru", "Ru", "Ru", "Ru", "Ru", "Ru", "Ru", "Ru", "Ru", "Ru", "Ru", "Ru", "Ru", "Ru", "Ru", "Ru", "Ru", "Ru", "Ru", "Ru", "Ru", "Ru", "Ru", "Ru", "Ru", "Ru", "Ru", "Ru", "Ru", "Ru", "Ru", "Ru", "Ru", "Ru", "Ru", "Ru", "Ru", "Ru", "Ru", "Ru", "Ru", "Ru", "Ru", "Ru", "Ru", "Ru", "Ru", "Ru", "Ru", "Ru", "Ru", "Ru", "Ru", "Ru", "Ru", "Ru", "Ru", "Ru", "Ru", "Ru", "Ru", "Ru", "Ru", "Ru", "Ru", "Ru", "Ru", "Ru", "Ru", "Ru", "Ru", "Ru", "Ru", "Ru", "Ru", "Ru", "Ru", "Ru", "Ru", "Ru", "Ru", "Ru", "Ru", "Ru"], "positions_A": [[-10.968, -14.082, 18.803], [-10.976, -14.07, 21.27], [-13.022, -11.151, 19.38], [-11.237, -9.968, 20.816], [-14.572, -8.007, 19.754], [-12.845, -6.752, 20.956], [-7.909, -13.96, 19.237], [-5.695, -12.981, 19.744], [-9.418, -11.319, 19.9], [-7.688, -10.048, 21.071], [-11.223, -7.894, 19.486], [-9.285, -6.567, 20.199], [-12.824, -4.819, 19.42], [-11.055, -3.763, 20.819], [-3.31, -14.394, 19.492], [-2.418, -12.889, 21.238], [-5.894, -10.617, 19.48], [-3.986, -10.075, 21.016], [-7.811, -8.251, 19.366], [-5.919, -7.137, 20.751], [-9.572, -4.13, 18.868], [-7.254, -3.908, 21.071], [-5.736, -5.067, 19.53], [-4.816, -3.999, 21.638], [1.784, -6.134, 17.604], [1.126, -11.017, 17.48], [0.041, 0.078, 17.49], [-0.752, -4.911, 17.427], [-1.39, -9.783, 17.489], [-3.169, -3.696, 17.492], [-3.883, -8.561, 17.433], [-5.713, -2.415, 17.458], [-6.36, -7.351, 17.509], [-8.153, -1.187, 17.621], [-7.857, -3.782, 17.126], [2.122, -8.718, 17.117], [-6.036, -9.936, 17.151], [0.321, -2.519, 17.175], [-0.374, -7.487, 17.113], [-2.115, -1.306, 17.146], [-2.882, -6.267, 17.124], [-4.62, -0.036, 17.196], [-5.377, -5.013, 17.154], [-3.57, -11.19, 17.159], [-7.199, -5.782, 15.491], [2.767, -10.714, 15.491], [-5.42, -11.947, 15.491], [0.987, -4.549, 15.491], [0.276, -9.481, 15.491], [-1.504, -3.316, 15.491], [-2.216, -8.248, 15.491], [-3.996, -2.083, 15.491], [-4.708, -7.015, 15.491], [-6.487, -0.85, 15.491], [-6.145, -3.457, 15.137], [-6.857, -8.39, 15.137], [-4.365, -9.622, 15.137], [-8.636, -2.224, 15.137], [1.33, -7.156, 15.137], [-0.45, -0.991, 15.137], [-1.162, -5.923, 15.137], [0.618, -12.088, 15.137], [-3.653, -4.69, 15.137], [-1.874, -10.856, 15.137], [-5.5, -5.398, 13.43], [-6.212, -10.331, 13.43], [-3.72, -11.564, 13.43], [-7.992, -4.166, 13.43], [1.975, -9.098, 13.43], [0.195, -2.932, 13.43], [-0.517, -7.865, 13.43], [-2.296, -1.7, 13.43], [-3.008, -6.632, 13.43], [-4.788, -0.466, 13.43], [-4.446, -3.074, 13.083], [-5.157, -8.006, 13.083], [-2.666, -9.239, 13.083], [-6.937, -1.841, 13.083], [-7.649, -6.773, 13.083], [-9.429, -0.608, 13.083], [0.538, -5.54, 13.083], [2.317, -11.705, 13.083], [-1.954, -4.307, 13.083], [-0.174, -10.472, 13.083], [-3.801, -5.015, 11.394], [-4.512, -9.947, 11.394], [-2.021, -11.18, 11.394], [-6.292, -3.782, 11.394], [-7.004, -8.714, 11.394], [-8.784, -2.549, 11.394], [1.183, -7.481, 11.394], [-0.597, -1.316, 11.394], [-1.309, -6.248, 11.394], [-3.089, -0.083, 11.394], [-2.746, -2.691, 11.045], [-3.458, -7.623, 11.045], [-0.966, -8.856, 11.045], [-5.238, -1.458, 11.045], [-5.95, -6.39, 11.045], [-7.729, -0.225, 11.045], [-8.441, -5.157, 11.045], [-6.662, -11.322, 11.045], [-0.254, -3.924, 11.045], [1.525, -10.089, 11.045], [-2.101, -4.632, 9.318], [-2.813, -9.564, 9.318], [-0.322, -10.797, 9.318], [-4.593, -3.399, 9.318], [-5.305, -8.331, 9.318], [-7.084, -2.166, 9.318], [-7.796, -7.098, 9.318], [-9.576, -0.933, 9.318], [0.39, -5.865, 9.318], [2.17, -12.03, 9.318], [-1.047, -2.308, 8.988], [-1.759, -7.24, 8.988], [0.733, -8.473, 8.988], [-3.538, -1.075, 8.988], [-4.25, -6.007, 8.988], [-2.471, -12.172, 8.988], [-6.742, -4.774, 8.988], [-4.962, -10.939, 8.988], [-9.234, -3.541, 8.988], [-7.454, -9.706, 8.988], [-0.402, -4.249, 7.336], [-1.114, -9.181, 7.336], [1.378, -10.414, 7.336], [-2.894, -3.016, 7.336], [-3.605, -7.948, 7.336], [-5.385, -1.783, 7.336], [-6.097, -6.715, 7.336], [-7.877, -0.55, 7.336], [-8.589, -5.482, 7.336], [-6.809, -11.647, 7.336], [-10.026, -1.924, 7.044], [-0.059, -6.856, 7.044], [-8.246, -8.089, 7.044], [-1.839, -0.691, 7.044], [-2.551, -5.623, 7.044], [-0.771, -11.788, 7.044], [-5.042, -4.39, 7.044], [-3.263, -10.555, 7.044], [-7.534, -3.157, 7.044], [-5.754, -9.322, 7.044]]}}], "notes_on_the_results": {"notes": ["in the first cell, the atoms of the sheet's lowest plane lie from 1.24 to 2.42 Å over the contact's top plane, and the barriers are means over places that differ by up to 0.28 eV", "in the second cell, the atoms of the sheet's lowest plane lie from 1.30 to 2.40 Å over the contact's top plane, and the barriers are means over places that differ by up to 0.50 eV", "a bond in the sheet has changed by over 10%, so the barriers only say where the free sheet's edges would lie"]}, "run_times": ["starting structure from the learned potential PET-MAD, 2 runs (124 to 144 atoms): 171 to 181 s each on 16 vCPUs (AMD EPYC).", "r²SCAN+rVV10 relaxation in our DFT code, 3 runs (124 to 144 atoms): 2,573 to 3,823 s each on 60 vCPUs (AMD EPYC, Intel Xeon).", "r²SCAN+rVV10 single point in our DFT code, 2 runs (124 to 144 atoms): 203 to 283 s each on 60 vCPUs (AMD EPYC, Intel Xeon).", "r²SCAN+rVV10 single points on the whole and its two parts in our DFT code, 2 runs (124 to 144 atoms): 279 to 311 s each on 60 vCPUs (AMD EPYC)."]}